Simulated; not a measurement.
{"formula": "WSi2", "space_group": "I4/mmm", "property": "lattice thermal conductivity", "of": {"temperature_K": 300}, "method": {"name": "the phonons' Boltzmann equation with three-phonon, four-phonon and isotope scattering but none by electrons, and wave-like tunnelling between branches, on forces from r²SCAN", "program": "The DFT code, phono3py 4.13 and FourPhonon 1.3, with our own scripts for the force constants", "known_error": "In our test on six metals, against the lattice's part in published calculations that have the electrons' scattering, three came within 15% and three were about 2 to 4 times too high, and four carbides and nitrides that we checked for their high values were 4 to 9 times too high."}, "notes": ["The conductivity is a mean over directions, for the perfect lattice as it is at 0 K, whether or not that survives to this temperature.", "The force constants were fitted to the forces in 88 randomly displaced supercells, without the long-range forces of Born charges, which need a gap.", "In r²SCAN the crystal has no gap, or one of under 0.1 eV. Heat that electrons carry, which is most of a good metal's, is left out, and so is their scattering of phonons. In our test, InAs, InSb and black phosphorus, whose calculated gaps are under 0.1 eV, came within 13% of their measured conductivities. Cu, TiC and θ-TaN came within 15% of the lattice's part in published calculations that have that scattering, but W was 4 times as high. Al was about 2 to 3.5 times as high as published even without it.", "The strongest bonds set the cubic forces' share, which says little of a loosely held atom.", "The carriers' medians are weighted by the heat that each mode carries, and that of the free path needn't be the product of the other two. These medians follow whichever modes still carry the heat, so more scattering can raise them.", "Branches are counted from the lowest at each wavevector.", "The phonons' mesh has 6,498 wavevectors, and a listed mode's share of the heat is that of all its equivalent wavevectors together. The modes nearest Γ also stand for the longer waves that the mesh misses, so their shares, and those of the lowest frequencies, depend on the mesh.", "The grains' walls are taken to scatter every phonon.", "The heat capacity and the diffusivity too are the vibrations' alone.", "The supercells' electrons are smeared by 0.2 eV, which weakens any anomaly that comes from the Fermi surface.", "Wavevectors q are in the reciprocal axes of the conventional cell.", "The values leave out spin–orbit coupling."], "caution": "The crystal's structure or ground state is in some doubt; see the notes after the results.", "structure": {"cell": {"a": 3.212, "c": 7.803}, "sites": [["W", "2a", 0, 0, 0], ["Si", "4e", 0, 0, 0.3349]], "relaxed_in": "r²SCAN", "starting_structure": "a measured one from the Crystallography Open Database"}, "values": {"conductivity_W_per_m_K": 30, "conductivity_by_axis_W_per_m_K": {"a": 26, "b": 26, "c": 37}, "isotopically_pure_conductivity_W_per_m_K": 32, "conductivity_in_100_nm_grains_W_per_m_K": 17, "lattice_thermal_diffusivity_mm2_per_s": 11, "isochoric_heat_capacity_MJ_per_m3_K": 2.63, "heat_carriers": {"median_free_path_nm": 68, "median_speed_km_per_s": 3.6, "median_lifetime_ps": 18, "percent_of_heat_capacity_that_carries_half_the_heat": 2.3}, "frequency_below_which_heat_is_carried_cm-1": {"50%": 114, "90%": 312}, "percent_of_heat_by_frequency_cm-1": {"0 to 50": 13, "50 to 100": 29, "100 to 150": 26, "150 to 200": 17, "200 to 250": 0, "250 to 300": 3, "300 to 350": 4, "350 to 400": 5, "over 400": 1}, "percent_of_heat_by_branch": {"1": 28, "2": 25, "3": 33, "4": 1, "5": 2, "6": 2, "7 to 9": 9}, "modes_that_carry_the_most_heat": [{"branch": 3, "at": "q = (1/19, 0, 0)", "equivalent_wavevectors": 4, "frequency_cm-1": 36, "speed_km_per_s": 6.5, "lifetime_ps": 120, "percent_of_heat": 2.2}, {"branch": 2, "at": "q = (1/19, 0, 0)", "equivalent_wavevectors": 4, "frequency_cm-1": 25, "speed_km_per_s": 4.6, "lifetime_ps": 200, "percent_of_heat": 1.8}, {"branch": 3, "at": "q = (1/19, 0, 1/9)", "equivalent_wavevectors": 8, "frequency_cm-1": 51, "speed_km_per_s": 7.0, "lifetime_ps": 48, "percent_of_heat": 1.6}, {"branch": 3, "at": "q = (2/19, 1/19, 1/9)", "equivalent_wavevectors": 16, "frequency_cm-1": 88, "speed_km_per_s": 6.2, "lifetime_ps": 33, "percent_of_heat": 1.3}, {"branch": 1, "at": "q = (1/19, 0, 1/9)", "equivalent_wavevectors": 8, "frequency_cm-1": 33, "speed_km_per_s": 4.5, "lifetime_ps": 90, "percent_of_heat": 1.2}, {"branch": 3, "at": "q = (2/19, 0, 1/9)", "equivalent_wavevectors": 8, "frequency_cm-1": 79, "speed_km_per_s": 6.3, "lifetime_ps": 56, "percent_of_heat": 1.2}, {"branch": 3, "at": "q = (0, 0, 1/9)", "equivalent_wavevectors": 2, "frequency_cm-1": 36, "speed_km_per_s": 7.4, "lifetime_ps": 120, "percent_of_heat": 1.1}, {"branch": 3, "at": "q = (1/19, 0, 2/9)", "equivalent_wavevectors": 8, "frequency_cm-1": 79, "speed_km_per_s": 6.8, "lifetime_ps": 45, "percent_of_heat": 1.1}], "heat_capacity_weighted_anharmonic_linewidth_percent_of_frequency": 0.44, "cubic_forces_at_classical_thermal_displacements_percent_of_harmonic": 11, "four_phonon_percent_of_heat_carrying_phonons_scattering": 3, "tunnelling_percent_of_conductivity": 0}, "measured": ["Measured: thermal conductivity 46.6 W/(m K) (293 K).", "Measured: thermal conductivity 47.7 W/(m K) (293 K).", "Measured: thermal conductivity 46 W/(m K) (298 K).", "Measured: thermal conductivity 45 W/(m K) (tetragonal).", "Measured: thermal conductivity 0.48 W/(cm K) (tetragonal)."], "ground_state": {"method": "r²SCAN", "program": "dft", "energy_above_hull_meV_per_atom": 0, "magnetic_order": "none"}, "notes_on_the_results": {"notes": ["The conductivity would be 3% higher without four-phonon scattering, and 3% lower in the relaxation-time approximation.", "Our own correction for the longest sound waves, which phono3py's mesh samples poorly, gives 6% of the conductivity.", "A separate calculation of its harmonic spectrum, by frozen waves, found no imaginary mode at its own wavevectors.", "The remaining notes are on the crystal's structure and ground state.", "Learned potentials relaxed some other structures of this formula and put them higher, and DFT didn't calculate them, so one may still be lower."]}, "run_times": {"this_property": ["Drawing of randomly displaced supercells: 1 s on 4 vCPUs (Intel Xeon).", "r²SCAN single point, 92 runs: from 4 s (18 atoms, 72 k-points) to 40 s (30 atoms, 120 k-points) on 16 vCPUs, summing to 19 min.", "phono3py and FourPhonon, phonon Boltzmann transport with three-phonon scattering and randomly sampled four-phonon processes, after a fit of force constants to given forces (3 atoms, 6,498 three-phonon q-points): 6.2 min on 16 vCPUs (AMD EPYC).", "Together these used 6.7 vCPU-hours."]}}